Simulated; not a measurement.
{"series": "The dislocations of Ir, each in its lowest form found", "what_changes": "the dislocation", "about": "These values are gathered from the members' own records, and the series may have further members that aren't given here. A pair of members is compared in the methods that have both. The methods disagree on it if two put it in opposite orders, each by more than any stated margin, and it's otherwise too close to tell if one is within that margin. Signs are counted likewise. A percentage is null where the mean size is within the margin. Agreement between methods doesn't show that they're right.", "quantities": [{"quantity": "the excess energy in that array, in eV for each Å of line", "methods_and_checks": ["Plane-wave PAW DFT, on periodic arrays of dislocations 1 to 4 nm apart. PBEsol relaxed the structures, or RPBE those of Fe, Co and Ni, and the other methods are single points. Three cores were compared with electron micrographs, within a check that failed on semiconductors. r²SCAN makes Al's Lomer core compact, as seen. In PBEsol, Ti's prismatic edge is 7% too narrow, and the partials of Al's 60° dislocation are 24% too far apart (18–36% by other fits, with 30% allowed). Energies, bond lengths and all other cores, including every bcc one, are unchecked."], "members": [{"member": "1/2⟨110⟩ 60° dislocation", "PBEsol": 2.134, "r²SCAN": 2.117, "RPBE": 1.905}, {"member": "1/2⟨110⟩ edge dislocation", "PBEsol": 2.204, "r²SCAN": 2.18, "RPBE": 1.962}], "agreement": {"margin": 0.005, "all methods": {"on_each_member's_sign": {"agree": 2, "disagree": 0}, "on_each_pair's_order": {"agree": 1, "disagree": 0}}, "r²SCAN against PBEsol": {"on_each_member's_sign": {"agree": 2, "disagree": 0}, "on_each_pair's_order": {"agree": 1, "disagree": 0}, "mean_difference": -0.0205, "mean_absolute_difference_as_percent_of_the_mean_size": 0.9, "mean_absolute_difference_in_changes_between_members_as_percent_of_their_mean_size": 10.0}, "RPBE against PBEsol": {"on_each_member's_sign": {"agree": 2, "disagree": 0}, "on_each_pair's_order": {"agree": 1, "disagree": 0}, "mean_difference": -0.236, "mean_absolute_difference_as_percent_of_the_mean_size": 10.9, "mean_absolute_difference_in_changes_between_members_as_percent_of_their_mean_size": 18.6}}}]}